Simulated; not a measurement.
{"formula": "Rb2OSeCl4", "space_group": "Cmcm", "property": "effective masses", "method": {"name": "r²SCAN+rVV10 without spin–orbit coupling or phonons, as the bare bands' conductivity masses, averaged over each edge's carriers at 300 K", "program": "The DFT code and BoltzTraP2 26.3.1", "known_error": "We have no test on bands as narrow as its holes', whose masses depend strongly on the functional, and whose real carriers often hop as small polarons, while in our tests the electrons' masses of 12 semiconductors were 8% off HSE06's."}, "notes": ["A carrier's mass is the harmonic mean over directions.", "The distance to the next band is the least at one k-point, among the states within 0.1 eV of the edge.", "Values are capped at 50 mₑ. A heavier mass is only rough, and the interpolation's noise can make it far too light.", "Coordinates of k are in the reciprocal axes of the conventional cell.", "The remaining notes are on the crystal's structure and ground state.", "The gap of a halide in r²SCAN+rVV10 is typically 25 to 35% too narrow, by our tests."], "caution": "Some of these results are doubtful; see the notes after them.", "values": {"electron_mass_mₑ": 1.6, "electron_masses_by_direction_mₑ": {"along a": 0.61, "along c": 4.8, "along b": 16}, "electron_density_of_states_mass_mₑ": 3.8, "effective_density_of_conduction_states_at_300_K_per_cm3": 1.9e+20, "conduction_bottom_at": "Γ", "distance_to_the_next_conduction_band_eV": 0.02, "hole_mass_mₑ": 3.8, "hole_masses_by_direction_mₑ": {"along a": 1.4, "along c": 23, "along b": "over 50"}, "hole_density_of_states_mass_mₑ": 9.2, "effective_density_of_valence_states_at_300_K_per_cm3": 7e+20, "valence_top_at": "near k = (0.49, 0.1, 0)", "distance_to_the_next_valence_band_eV": 0.0}, "structure": {"cell": {"a": 7.279, "b": 15.003, "c": 8.164}, "sites": [["Rb", "4c", 0, 0.033, 0.25], ["Rb", "4c", 0, 0.7314, 0.25], ["O", "4c", 0, 0.2489, 0.25], ["Se", "4c", 0, 0.3558, 0.25], ["Cl", "16h", 0.2442, 0.3774, 0.0369]], "relaxed_in": "r²SCAN+rVV10", "starting_structure": "a calculated one, made by putting other elements into a structure from the Materials Project or the Crystallography Open Database and relaxing it with the learned potential PET-OMat"}, "ground_state": {"method": "r²SCAN+rVV10", "program": "dft", "energy_above_hull_meV_per_atom": 20, "magnetic_order": "none"}, "notes_on_the_results": {"notes": ["Holes, whose edge lies at a point near k = (0.49, 0.1, 0): 1.37 mₑ along a, 22.7 along c and 91 along b, with a harmonic mean of 3.82. Their density-of-states mass, with all bands and valleys, is 9.19 mₑ. At the edge's own wavevector, the next band lies 0.08 eV lower. Among the states within 0.1 eV of the edge, that vertical distance falls to zero.", "HSE06 puts the valence top at zone-boundary point k = (0.5, 0.5, 0), so the holes' masses may differ from these.", "With spin–orbit coupling the conduction bottom is at a point near k = (0, 0, 0.17), so the electrons' masses may differ from these."]}, "run_times": {"this_property": ["r²SCAN+rVV10 single point with band energies, 6 runs (16 atoms, 24 k-points): from 9 s (bands at 36 k-points) to 24 s (bands at 320 k-points) on 16 vCPUs (AMD EPYC), summing to 1.8 min.", "r²SCAN+rVV10 single point with band energies (16 atoms, 24 k-points, bands at 2 k-points): 10 s on 4 vCPUs (AMD EPYC).", "BoltzTraP2, band interpolation and Boltzmann transport (16 atoms, 9 bands, 526 irreducible k-points): 15 s on 4 vCPUs (AMD EPYC).", "Together these used 31 vCPU-minutes."]}}